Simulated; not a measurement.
{"formula": "Hf3Zr3MnTe2", "space_group": "P-62m", "property": "magnetic moments under pressure", "method": {"name": "r²SCAN, from cells of slightly less and more volume with the shape and atoms relaxed, at 0 K", "program": "dft", "known_error": "In our tests of r²SCAN on three strongly magnetic metals, the net moment's fall with pressure was within 12% of the measured one in two of them, but three times too small in YFe₂, and in 29 crystals whose d ln m/d ln V was 1 or more, another meta-GGA found no magnetic order in half, and typically differed by a factor of two in the rest."}, "notes": ["The values leave out spin–orbit coupling.", "The remaining notes are on the crystal's structure and ground state.", "r²SCAN can give a metal moments that are too large, or that the real one lacks, and can choose the wrong order."], "values": {"log_moment_slope_with_log_volume": 2.42, "hydrostatic_bulk_modulus_GPa": 112}, "structure": {"cell": {"a": 7.686, "c": 3.724}, "sites": [["Hf", "3f", 0.2379, 0, 0], ["Zr", "3g", 0.5925, 0, 0.5], ["Mn", "1b", 0, 0, 0.5], ["Te", "2c", "1/3", "2/3", 0]], "relaxed_in": "r²SCAN", "starting_structure": "a calculated one from the Open Quantum Materials Database"}, "ground_state": {"method": "r²SCAN", "program": "dft", "energy_above_hull_meV_per_atom": 5, "magnetic_order": "ferromagnetic"}, "notes_on_the_results": {"notes": ["With 2% less and more volume (steps of 0.02 in ln V), and the shape and atoms relaxed, in the same magnetic order, the pressure changes by +2.29 and −2.17 GPa, which is a bulk modulus of 112 GPa. Each 1% of volume changes a by 0.23% and c by 0.53%.", "The integral of the spin density's size, which is 0.44 μB per atom, changes by −5.47% when squeezed and by +4.22% when stretched, so d ln m/d ln V is 2.42. The net moment changes by −0.147 and +0.088 μB per formula unit."]}, "run_times": {"this_property": ["r²SCAN relaxation in a fixed cell, 7 runs (9 atoms, 637 k-points, spin-polarised): from 26 s (1 step) to 97 s (4 steps) on 16 vCPUs (Intel Xeon), summing to 6.1 min."]}}